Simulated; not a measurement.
{"formula": "MgHg2CdTe4", "space_group": "I-42m", "property": "point defect", "of": {"defect": "Co on Mg's site"}, "method": {"name": "r²SCAN+rVV10 supercell at one k-point, searched from several starting structures in PBEsol, corrected for its size, and set against HSE06's band edges", "program": "VASP 6.6.1, with our DFT code for the band edges and the permittivity, and pydefect 0.10.1 for the correction", "known_error": "Twenty-nine levels of Ti to Cu, nearly all in tetrahedral semiconductors, were 0.2 eV from measured ones on average, but both in gaps of over 3.5 eV were 0.8 too high; formation energies were 0.5 eV off for Schottky and Frenkel pairs, nearly all in halides, and a like calculation of neutral oxygen vacancies was 0.8 eV off."}, "notes": ["Charges from +3 to −3 were calculated, in a supercell of 48 atoms whose images lie 12.2 Å apart. There, at one mean-value k-point, away from Γ, VASP relaxed 35 defect structures with PBEsol, and then, with r²SCAN+rVV10, the best at each charge that the defect held. A relaxation stops, often at its first step in the second functional, once it is predicted to gain under 4 meV more in the first or 8 meV in the second, and that gain is counted. One that runs out of steps may have up to 50 meV left. The size correction (after Kumagai and Oba) uses a static permittivity of 13.0 to 15.5 by axis.", "Where Co has a partly filled d or f shell, its levels are less sure, since r²SCAN misplaces such a shell.", "The remaining notes are on the crystal's structure and ground state.", "The ground state's two gaps alone don't show whether spin–orbit coupling has inverted the bands.", "Without spin–orbit coupling, a narrow gap in r²SCAN+rVV10 of a compound of Sb, Te, Hg or Tl can be too wide as well as too narrow.", "With spin–orbit coupling a gap in r²SCAN+rVV10 is usually too narrow, unless the bands are inverted, so it needn't be nearer the real one than the gap without."], "caution": "Some of these results are doubtful; see the notes after them.", "values": {"host_band_gap_eV": 1.11, "stable_charges": [0], "transition_levels": [], "formation_energy_with_fermi_level_at_valence_band_top_eV": {"+3": 1.16, "+2": 1.04, "0": 0.33, "-1": 1.51}, "formation_energy_with_fermi_level_in_mid_gap_eV": 0.33, "growth_for_these_energies": {"favours_the_defect": "most", "chemical_potentials_from_elements_at_0_K_eV": {"Co": 0.0, "Mg": -1.77}, "in_equilibrium_with": ["the phases into which the crystal would decompose, in its place", "elemental Co", "solid MgTe from the Materials Project", "solid CoTe₂ from the Materials Project"]}, "unpaired_electrons": {"0": 3}}, "structure": {"cell": {"a": 6.513, "c": 12.954}, "sites": [["Mg", "2a", 0, 0, 0], ["Hg", "4d", 0, 0.5, 0.25], ["Cd", "2b", 0, 0, 0.5], ["Te", "8i", 0.2475, 0.2475, 0.1231]], "relaxed_in": "r²SCAN+rVV10", "starting_structure": "a calculated one from the Alexandria database"}, "ground_state": {"method": "r²SCAN+rVV10", "program": "our DFT code", "energy_above_hull_meV_per_atom": 11, "magnetic_order": "none"}, "notes_on_the_results": {"notes": ["Aligned by the mean electrostatic potential, HSE06's valence-band top lies 0.22 eV below r²SCAN+rVV10's, and its conduction-band bottom 0.18 eV above r²SCAN+rVV10's, whose gap is 0.71 eV with the supercell's settings. These values leave out spin–orbit coupling, which narrows the ground state's gap by 0.24 eV. Unless it is said below, a deep level stays put while those edges move, so its depth changes by that edge's shift.", "The defect is neutral at every Fermi level, with no level in the gap. No positive state was found to be stable in the gap (though the crossing (+2/0) lies only 0.36 eV inside the valence band). No negative state was found to be stable in the gap (though the crossing (0/−1) lies only 0.07 eV inside the conduction band).", "At a charge of 0, with three unpaired electrons and 87% of the atoms' spin on one Co, it has 4 Te at 2.59 Å, where Mg had 4 Te at 2.78 Å.", "These energies put the crystal 11 meV per atom above its competing phases of other formulas, which is within the functional's error, so it is taken as level with them, which narrows the chemical potentials' range or fixes them.", "With the Fermi level at the valence-band top, the formation energy is 3.79 eV at a charge of −2 and 6.07 eV at −3. By these runs those charges are never stable, and in a larger cell the defect may not keep them.", "At a charge of +2, where it isn't stable, the last carriers may be the band's own, which only so small a cell holds near the defect. Only the nearest neighbours are listed, so longer bonds may be left out."]}, "run_times": {"this_property": ["Our DFT code, r²SCAN single point, 2 runs (8 atoms): 9 s (32 k-points) and 15 s (147 k-points) on 4 vCPUs (AMD EPYC).", "Our DFT code, r²SCAN single point with band energies, 3 runs (8 atoms, 75 k-points): from 11 s (bands at 3 k-points) to 27 s (bands at 61 k-points) on 4 vCPUs (AMD EPYC), summing to 50 s.", "Our DFT code, HSE06 single point (8 atoms, 75 k-points): 44 s on 16 vCPUs (AMD EPYC).", "Our DFT code, r²SCAN DFPT Γ-point phonons, permittivity and Born charges with their ground state (8 atoms, 147 k-points, further k-points of its own for the field's response): 89 s on 16 vCPUs (AMD EPYC).", "pydefect, finite-size charge corrections, 41 runs: 2 to 5 s each on 4 vCPUs, summing to 1.8 min.", "Its runs, timed or not, include those on the perfect crystal, and any on an element, but not those behind its hull of competing phases."]}}